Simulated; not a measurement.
{"formula": "Fe2Al3Si", "space_group": "Fd-3m", "property": "core-level shift in X-ray photoemission", "of": {"line": "Si 2p", "reference": "silicon, in space group 227"}, "method": {"name": "r²SCAN without spin–orbit coupling, with a core electron lifted to the Fermi level on one atom in a supercell of 96 atoms, and the valence electrons relaxed (ΔSCF). Our own script subtracts the reference crystal's result", "program": "VASP 6.6.1, with our DFT code and pydefect 0.10.1 for a charged supercell's images", "known_error": "Our only tests on magnets were ten lines of Fe, Co, Ni, NiO, Co₃Sn₂S₂, CuBi₂O₄ and VN (to which r²SCAN gives moments), of which divalent Cu's lay 1.5 eV below the measured one, and the others from 0.7 below to 0.4 above, while in ionic oxides without moments most lines were about 1 eV too high."}, "notes": ["The spins were started in the crystal's antiferromagnetic order. The reference, silicon, is calculated with no moments allowed, so any shift includes what the moments themselves do.", "The reference is counted from its valence band's top, so the shift is higher than it would be from its Fermi level, by up to its gap. The reference's hole is corrected for its periodic images, and that is subtracted with it.", "A positive shift is a higher binding energy than the reference's. The initial-state part is from the level's depth in the ground state, and the screening part is positive where the hole is screened less well than in the reference. Satellites, vibrations and surfaces are left out.", "The level's depth is from the crystal's own cell, and the screening part from two runs of the supercell with the same settings, with the hole and without. There the hole's atom is a species of its own, and the others may have softer PAW files.", "The reference was calculated at its measured structure.", "The remaining notes are on the crystal's structure and ground state.", "r²SCAN puts the magnetic metals Cr, Fe and Co too low in energy beside many of their compounds, so one that has been made can seem unstable, most of all where that element is among its competing phases.", "r²SCAN can give a metal moments that are too large, or that the real one lacks, and can choose the wrong order."], "values": {"binding_energy_from_the_fermi_level_eV": 99.2, "binding_energy_shift_eV": 0.41, "initial_state_part_eV": 0.53, "screening_part_eV": -0.12, "counted_from": "the Fermi level", "reference_counted_from": "the valence band's top"}, "structure": {"origin_choice": 2, "cell": {"a": 10.727}, "sites": [["Fe", "32e", 0.2148, 0.2148, 0.2148], ["Al", "48f", 0.4232, 0.125, 0.125], ["Si", "16c", 0, 0, 0]], "relaxed_in": "r²SCAN", "starting_structure": "a calculated one from the Materials Project"}, "ground_state": {"method": "r²SCAN", "program": "our DFT code", "energy_above_hull_meV_per_atom": 8, "magnetic_order": "antiferromagnetic"}, "run_times": {"this_property": ["Our DFT code, r²SCAN DFPT permittivity and Born charges with their ground state (2 atoms, 9×9×9 k-mesh, 9×9×9 k-mesh for the density and further k-points of its own for the field's response): 3 s on 4 vCPUs (AMD EPYC).", "pydefect, image-charge correction: 2 s on 4 vCPUs (AMD EPYC).", "Its runs, timed or not, include those on its reference."]}}